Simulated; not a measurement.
{"formula": "Fe2MnAl", "space_group": "I4mm", "property": "surface energy and work function", "of": {"face": "(1 0 1)", "terminations": ["half a plane of Fe, with Mn at 0.81 Å beneath it as cut", "half a plane of Fe, with Al at 0.82 Å beneath it as cut"]}, "method": {"name": "r²SCAN on a slab", "program": "dft", "known_error": "In our r²SCAN tests on four faces of Fe and Ni, work functions were 0.25 to 1.0 eV too low, and Fe's mean surface energy matched measurement; other magnets' are untested."}, "notes": ["The slab was started in the crystal's magnetic order, and no other was tried at the face.", "The surface stress is rough: in our test on one face of a metal, it went from 0.8 to 1.9 N/m with the mesh and the thickness.", "The moments are sizes, for each element's outermost atoms, however deep those lie. Each is within a sphere whose radius is about 0.4 of its atom's shortest bond, so a change in that bond at the face changes the value by that alone.", "The cut leaves half of one plane on each side, and a face that ends in a whole plane can have very different values.", "The cut breaks 19.4 Fe–Al (2.64 to 2.65 Å), 19.4 Fe–Mn (2.63 to 2.66 Å), 13.0 Fe–Fe (2.56 Å) and 13.0 Mn–Al (2.56 Å) bonds per nm², for the two new faces together.", "The slab's two sides differ, so its energy and stress are their means, and any pair of numbers is in the order of the terminations.", "The slab is bare and stoichiometric. A learned potential (PET-OMat) chose its cut and starting positions, from which r²SCAN relaxed it, with its middle held. A reconstruction may have been missed, and no other thickness was tried.", "The remaining notes are on the crystal's structure and ground state.", "r²SCAN puts the magnetic metals Cr, Fe and Co too low in energy beside many of their compounds, so one that has been made can seem unstable, most of all where that element is among its competing phases.", "A non-collinear magnetic order, of which none was calculated, may be lower.", "r²SCAN can give a metal moments that are too large, or that the real one lacks, and can choose the wrong order."], "caution": "The crystal's structure or ground state is in some doubt; see the notes after the results.", "values": {"mean_surface_energy_J_per_m2": 2.2, "work_function_eV": [3.8, 3.96], "mean_tensile_surface_stress_averaged_over_directions_N_per_m": 1.8, "outer_atoms_move_out_from_slab_middle_A": [{"Fe": -0.16}, {"Fe": -0.18}], "moment_within_spheres_of_topmost_atoms_μB": [{"Fe": 2.87, "Mn": 4.06}, {"Fe": 2.82, "Mn": 3.35}], "their_moment_within_spheres_in_the_crystal_μB": [{"Fe": 2.53, "Mn": 3.38}, {"Fe": 2.53, "Mn": 3.38}]}, "structure": {"cell": {"a": 3.622, "c": 7.716}, "sites": [["Fe", "4b", 0, 0.5, 0], ["Mn", "2a", 0, 0, 0.2472], ["Al", "2a", 0, 0, 0.7484]], "relaxed_in": "r²SCAN", "starting_structure": "a calculated one from the Materials Project", "slab": {"atoms": 32, "thickness_A": 13.1, "surface_cell": {"a": 3.62, "b": 8.52, "gamma": 90.0}}}, "ground_state": {"method": "r²SCAN", "program": "dft", "energy_above_hull_meV_per_atom": 80, "magnetic_order": "antiferromagnetic"}, "notes_on_the_results": {"notes": ["Another cut of this face gives 2.18 J/m², as the mean of its two sides.", "Another cut of this face gives 2.14 J/m².", "Another cut of this face gives 2.14 J/m², as the mean of its two sides.", "The remaining notes are on the crystal's structure and ground state.", "The crystal's structure is within 0.1 Å of space group I4/mmm.", "The crystal's relaxation began in space group Fm-3m with 4 atoms in the primitive cell, and didn't keep that symmetry.", "Another structure of this formula, one from the Materials Project in space group F-43m, lies 71 meV per atom below the crystal."]}, "run_times": {"this_property": ["The learned potential PET-OMat, first guess at the structure, which DFT may not use (8 atoms): 7 s on 4 vCPUs (AMD EPYC).", "The learned potential PET-OMat, screening and relaxations of candidate slabs, 3 runs (at most 96 atoms): from 28 s (1 face) to 3.1 min (13 faces) on 16 vCPUs, summing to 4.5 min.", "r²SCAN relaxation in a fixed cell, 7 runs (spin-polarised, cell with vacuum): from 2.2 min (16 atoms, 100 k-points, 4 steps) to 4.1 h (64 atoms, 30 k-points, 11 steps) on 16 vCPUs, summing to 4.8 h.", "r²SCAN single point, 10 runs (spin-polarised): from 71 s (8 atoms, 2,025 k-points) to 17 min (32 atoms, 105 k-points, cell with vacuum) on 16 vCPUs, summing to 58 min.", "r²SCAN single point (64 atoms, 60 k-points, spin-polarised, cell with vacuum): 20 min on 32 vCPUs (AMD EPYC).", "Together these used 104 vCPU-hours.", "These runs were for 7 cuts of its faces together."]}}